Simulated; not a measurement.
{"formula": "Sr2IrIn6", "space_group": "P-3m1", "property": "electric field gradients and quadrupole couplings", "method": {"name": "r²SCAN", "program": "dft", "known_error": "These runs use's own PAW data, which differ from the ground state's."}, "notes": ["The gradients are for atoms at rest. Vzz is the tensor's principal value of largest size. A coupling is the size of eQVzz/h, for the isotope's tabulated quadrupole moment Q (Stone, IAEA, INDC(NDS)-0833, 2021).", "Spin–orbit coupling is left out, which can move the gradients at and beside Ir and In. In our tests it moved some heavy elements' by next to nothing, and Bi's in Bi₂Se₃ by over half."], "caution": "Some of these results are doubtful; see the notes after them.", "values": {"sites": {"Sr": {"Vzz_1e21_V_per_m2": 0.97, "asymmetry": 0.0, "isotope": "87Sr", "quadrupole_coupling_size_MHz": 7.12, "highest_NQR_line_MHz": 1.19}, "Ir": {"Vzz_1e21_V_per_m2": -7.53, "asymmetry": 0.0, "Vzz_axis": "along c", "isotope": "191Ir", "quadrupole_coupling_size_MHz": 149, "highest_NQR_line_MHz": 74.3}, "In": {"Vzz_1e21_V_per_m2": -12.4, "asymmetry": 0.04, "isotope": "115In", "quadrupole_coupling_size_MHz": 231, "highest_NQR_line_MHz": 38.4}}}, "structure": {"cell": {"a": 6.613, "c": 6.146}, "sites": [["Sr", "2d", "1/3", "2/3", 0.178], ["Ir", "1a", 0, 0, 0], ["In", "6i", 0.1708, 0.8292, 0.6919]], "relaxed_in": "r²SCAN", "starting_structure": "a calculated one from the Alexandria database"}, "ground_state": {"method": "r²SCAN", "program": "dft", "energy_above_hull_meV_per_atom": 98, "magnetic_order": "none"}, "notes_on_the_results": {"notes": ["By Löwdin's projections in the DFT code, Ir's d orbitals hold 8.19 electrons, and dxy + dx²−y² − (dxz + dyz)/2 − dz² is −0.03, with z along the axis of Vzz. These counts move charge from anions to cations, so they compare only between sites with like neighbours, and to about 0.03 electron. A positive imbalance makes Vzz more positive, but uneven p orbitals, which aren't counted, often outweigh it.", "The gradient at Ir is less sure than the known error says.", "At Sr and In, a coarser mesh of k-points may change the gradient by up to a quarter, or by 0.04 × 10²¹ V/m² where it is small."]}, "run_times": {"this_property": ["r²SCAN single point with electric field gradients (9 atoms, 2,058 k-points): 41 s on 4 vCPUs (Intel Xeon).", "r²SCAN single point with electric field gradients on a coarser k-mesh as a check (9 atoms, 900 k-points): 19 s on 4 vCPUs (Intel Xeon).", "r²SCAN single point (9 atoms, 486 k-points): 27 s on 4 vCPUs (AMD EPYC).", "Together these used 5.8 vCPU-minutes."]}}